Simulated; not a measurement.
{"formula": "Zn3GaAl3", "space_group": "P6_3/m", "property": "plasma frequency and Fermi velocity", "method": {"name": "r²SCAN", "program": "The DFT code and BoltzTraP2 26.3.1", "known_error": "In our tests on 28 metals, its plasma frequencies missed the measured ones by 13% in the median and were mostly too high, most of all in the magnets Fe and FeSn, at 1.7 and 2.6 times the measured."}, "notes": ["BoltzTraP2 interpolated the bands from 13098 irreducible k-points. The sums over the Fermi surface are at 300 K, without spin–orbit coupling. The plasma frequency is Drude's, unscreened. All electrons are taken to have one mean free path λ, which isn't calculated. Correlations that make electrons heavier are left out."], "structure": {"cell": {"a": 7.338, "c": 4.695}, "sites": [["Zn", "6h", 0.0405, 0.2318, 0.25], ["Ga", "2c", "1/3", "2/3", 0.25], ["Al", "6h", 0.4706, 0.3771, 0.25]], "relaxed_in": "r²SCAN", "starting_structure": "a calculated one from the Alexandria database"}, "values": {"plasma_frequency_eV": 9.95, "rms_fermi_velocity_1e5_m_per_s": 13.1, "resistivity_times_mean_free_path_1e-16_ohm_m2": 6.88, "lowest_plasma_frequency_eV": 9.48, "highest_plasma_frequency_eV": 10.81, "resistivity_times_mean_free_path_along_best_axis_1e-16_ohm_m2": 5.94, "resistivity_times_mean_free_path_along_worst_axis_1e-16_ohm_m2": 7.47}, "ground_state": {"method": "r²SCAN", "program": "dft", "energy_above_hull_meV_per_atom": 100, "magnetic_order": "none"}, "notes_on_the_results": {"notes": ["The plasma frequency is 9.48 eV in the ab plane and 10.81 along c, with a root mean square of 9.95. On their own k-mesh, these sums have 0.35 states per eV and atom at the Fermi level.", "The resistivity times λ is 7.47 × 10⁻¹⁶ Ω m² in the ab plane and 5.94 along c, with a harmonic mean of 6.88."]}, "run_times": {"this_property": ["r²SCAN single point with band energies, 23 runs (14 atoms, 243 k-points): from 5 s (bands at 54 k-points) to 42 s (bands at 1,580 k-points) on 16 vCPUs, summing to 9.0 min.", "BoltzTraP2, band interpolation and Boltzmann transport, 5 runs (14 atoms): from 23 s (8 bands, 319 irreducible k-points) to 62 s (10 bands, 2,100 irreducible k-points) on 4 vCPUs, summing to 2.8 min.", "BoltzTraP2, band interpolation and Boltzmann transport, 2 runs (14 atoms, 10 bands): 3.0 min (6,322 irreducible k-points) and 12 min (13,098 irreducible k-points) on 32 vCPUs.", "Together these used 11 vCPU-hours."]}}